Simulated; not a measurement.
{"formula": "CuNiSbS3", "space_group": "P2_12_12_1", "property": "point defect", "of": {"defect": "N on S's site", "site": ["S", "4a", 0.2146, 0.1253, 0.9094]}, "method": {"name": "HSE06 supercell at one k-point, with the atoms held where r²SCAN left them after a search in PBEsol, and corrected for its size", "program": "VASP 6.6.1, with our DFT code for the band gap and the permittivities, and pydefect 0.10.1 for the correction", "known_error": "Only two deep acceptors' levels were checked, which were 0.06 and 0.13 eV deeper than measured."}, "notes": ["Charges from +1 to −1 were calculated, in a supercell of 96 atoms whose images lie 12.3 Å apart. There, at one mean-value k-point, away from Γ, VASP relaxed twelve defect structures with PBEsol, and then, with r²SCAN, the best at each charge that the defect held. A relaxation stops, often at its first step in the second functional, once it is predicted to gain under 4 meV more in the first or 8 meV in the second, and that gain is counted. One that runs out of steps may have up to 50 meV left. The size correction (after Kumagai and Oba) uses a static permittivity of 22 to 29 by axis, from our DFT code's perturbation theory with r²SCAN. That functional gives this crystal a direct gap of only 0.50 eV, so the permittivity is a rough one, from a coarse k-mesh that avoids the points of high symmetry. Of three sites it is on the one that is lowest at a charge of −1, by 0.08 and 0.09 eV in PBEsol. Its other charges were started only there, and on another site its levels may differ.", "This method can miss carriers that trap themselves on low-spin Co in its oxides, so it may miss one on Ni here, and a shallow level may in truth be deep.", "Only the nearest neighbours are listed, so longer bonds may be left out.", "A shallow level's depth isn't the hybrid's own, since the model takes its mass and permittivity from the study in r²SCAN.", "The remaining notes are on the crystal's structure and ground state.", "r²SCAN puts Cu's and Ag's filled d levels too high, so such a compound's gap is typically 0.6 to 1.1 eV too narrow, and can close."], "structure": {"cell": {"a": 4.907, "b": 7.44, "c": 12.326}, "sites": [["Cu", "4a", 0.0201, 0.1209, 0.4366], ["Ni", "4a", 0.0081, 0.6291, 0.7488], ["Sb", "4a", 0.0458, 0.1275, 0.1331], ["S", "4a", 0.2146, 0.1253, 0.9094], ["S", "4a", 0.223, 0.6296, 0.9075], ["S", "4a", 0.2191, 0.3768, 0.7045]], "relaxed_in": "r²SCAN", "starting_structure": "a calculated one from the Materials Project"}, "values": {"host_band_gap_eV": 1.42, "stable_charges": [0, -1], "transition_levels": [{"charges": "0/-1", "above_valence_band_eV": 0.02, "below_conduction_band_eV": 1.4, "kind": "shallow acceptor"}]}, "ground_state": {"method": "r²SCAN", "program": "our DFT code", "energy_above_hull_meV_per_atom": 0, "magnetic_order": "none"}, "notes_on_the_results": {"notes": ["VASP then ran HSE06 on two of the defect's structures and on the perfect cell, with the atoms held. Those are the states that were stable in r²SCAN or might become so, and the hybrid hasn't tested any other charge. The valence-band top is the perfect cell's highest level, moved by r²SCAN's step from its k-point to the true top, and the gap of 1.4 eV is HSE06's by our DFT code. These values leave out spin–orbit coupling, which narrows the ground state's gap by 0.02 eV.", "As the Fermi level rises through the gap, the defect's charge goes from 0 to −1. (0/−1) is shallow: no deeper state of its hole was found, and a hydrogen-like model with a calculated band mass of 0.91 free-electron masses binds it by roughly 0.02 eV. No positive state was found to be stable in the gap (though +1 misses by only 0.02 eV).", "Counting from the valence-band top, the study from r²SCAN's energies, in the same gap, has (+1/−1) at 0.16 eV.", "At a charge of −1, it has 1 Ni at 2.03 Å, 1 Cu at 2.05 Å and 2 Sb at 2.11 to 2.21 Å, where S had 1 Ni at 2.24 Å, 1 Cu at 2.27 Å and 1 Sb at 2.51 Å."]}, "run_times": {"this_property": ["Our DFT code, r²SCAN single point (24 atoms, 24 k-points): 29 s on 4 vCPUs (AMD EPYC).", "Our DFT code, HSE06 single point with band energies (24 atoms, 54 k-points, bands at 5 k-points): 7.3 min on 32 vCPUs (AMD EPYC).", "Our DFT code, r²SCAN single point with band energies (24 atoms, 48 k-points, bands at 4 k-points): 46 s on 4 vCPUs (AMD EPYC).", "Our DFT code, r²SCAN DFPT permittivity and Born charges with their ground state (24 atoms, 30 k-points): 20 min on 16 vCPUs (AMD EPYC).", "Our DFT code, r²SCAN DFPT Γ-point phonons with their ground state (24 atoms, 30 k-points): 3.2 h on 16 vCPUs (AMD EPYC).", "pydefect, finite-size charge corrections, 13 runs: 2 to 4 s each on 4 vCPUs (AMD EPYC), summing to 40 s.", "Its runs, timed or not, include those on the perfect crystal, and the semilocal search for the defect's structures."]}}